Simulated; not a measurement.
{"formula": "Ra3CaAm2O9", "space_group": "P-3m1", "property": "band gap", "method": {"name": "HSE06, without phonons or spin–orbit coupling", "program": "our DFT code", "known_error": "We have no test on such magnets, and in our tests on four magnetic dioxides of actinides HSE06 missed the measured gap by 0.3 eV on average."}, "notes": ["With americium this gap may depend on the code: in our one test, of its diiodide, VASP's was 0.4 eV narrower than our DFT code's.", "Spin–orbit coupling, which is left out, splits a partly filled f shell, and may change this gap markedly.", "The remaining notes are on the crystal's structure and ground state.", "Nearly all the compounds of Am and Ra from which the hull is built are copies of like elements' compounds, so a missing competing phase is likelier than usual.", "A partly filled 5f shell has several states in r²SCAN, and a calculation can end in one that is up to 0.1 eV per atom above the lowest, with another gap and another ranking of the magnetic orders. In our tests against measurement, r²SCAN bound trivalent americium too weakly, by about 0.8 eV for each Am atom, and tetravalent by 0.4. So it can make americium divalent where it really isn't.", "r²SCAN puts the filled 5f levels of americium too high and the empty ones too low, so the real gap may be much wider than r²SCAN's, as it was by 1.5 to 2 eV in our tests of three dioxides.", "r²SCAN can choose the wrong magnetic order, or give one to a crystal that really has none."], "caution": "The crystal's structure or ground state is in some doubt; see the notes after the results.", "structure": {"cell": {"a": 6.181, "c": 7.592}, "sites": [["Ra", "1a", 0, 0, 0], ["Ra", "2d", "1/3", "2/3", 0.3447], ["Ca", "1b", 0, 0, 0.5], ["Am", "2d", "1/3", "2/3", 0.8347], ["O", "3e", 0.5, 0, 0], ["O", "6i", 0.1751, 0.8249, 0.6767]], "relaxed_in": "r²SCAN", "starting_structure": "a guess, made by putting other elements into another crystal's structure, with its cell estimated from like compounds, by learned potentials and a fit to DFT's volumes"}, "values": {"band_gap_eV": 2.99, "gap_type": "indirect, but nearly direct", "valence_top_at": "Γ", "conduction_bottom_at": "A", "least_direct_gap_eV": 3.0, "least_direct_gap_at": "Γ", "band_gap_with_spin_orbit_eV": null}, "ground_state": {"method": "r²SCAN", "program": "our DFT code", "energy_above_hull_meV_per_atom": 0, "band_gap_eV": 1.49, "band_gap_with_spin_orbit_eV": 1.22, "magnetic_order": "antiferromagnetic"}, "notes_on_the_results": {"notes": ["HSE06 with spin–orbit coupling isn't set up here for magnets. The change that the coupling makes in r²SCAN would leave a gap of 2.72 eV, but what it does to this partly filled shell there needn't hold in HSE06.", "The remaining notes are on the crystal's structure and ground state.", "The ground state's moments on americium are the spins alone, without the orbital moments that spin–orbit coupling brings. The real moments on americium, and their order, may be quite different, or they may vanish."]}, "run_times": {"this_property": ["Our DFT code, HSE06 single point with band energies, 2 runs (15 atoms, 36 k-points, bands at 3 k-points, spin-polarised): 5.4 to 6.8 min each on 32 vCPUs (Intel Xeon).", "Our DFT code, PBEsol+U single point, 2 runs (15 atoms, 18 k-points, spin-polarised): 34 to 39 s each on 4 vCPUs (Intel Xeon).", "Our DFT code, PBEsol+U search for the lowest filling of the orbitals (15 atoms, 18 k-points, spin-polarised, light settings): 28 s on 4 vCPUs (Intel Xeon).", "Together these used 6.6 vCPU-hours."]}}